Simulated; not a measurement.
{"material": "amorphous SiO₂/largely crystalline HfO₂ with an oxide layer of 75% Zr and 25% Ce", "family": "dipole layers between amorphous silica and largely crystalline hafnia", "design": {"dopant": "Ce", "codopant": "Zr", "share": 75}, "added_cations_1e14_per_cm2": {"Ce": 1.81, "Zr": 5.44}, "method": "Learned potentials made this structure. NEP89 quenched the two films, and PET-MAD relaxed them, and then, with every mass set to 25 u, melted the middle of the stack at 5000 K, held it at 3200 K for 4.5 ps, cooled it to 1400 K in 9 ps and then to 100 K, and relaxed it. r²SCAN at 500 eV (PAW, Γ point, dipole correction) then relaxed it for up to 12 steps, towards 0.12 eV/Å. Atoms tagged 0 stayed where the potentials put them, and those tagged 2 moved as one body. The undoped stacks' and crystalline oxides' values were calculated beforehand in the DFT code, with the same PAW files. A threshold shift is the vacuum step of a blank, which is the same stack with a layer of HfO₂, less this stack's.", "check_against_measurements": "This method missed its check: for six elements, differences between mean shifts were 0.32 V off, where 0.25 was allowed and predicting no change gives 0.44. That supports a large change's direction, and not its size. The other quantities are unchecked. No measured shift was compared for Ce. No measured shift was compared for Zr.", "limits": "There is no silicon channel, gate metal or fixed charge, and the layer was put at the interface by hand. The potentials have no explicit long-range electrostatics. PET-MAD's energies favour large dipoles more than r²SCAN's do, so it probably exaggerates differences between layers. The slab's free faces can set its gap. The melt's height is fixed by an assumed volume for each oxide, which the added thickness mostly repeats.", "note": "This is one small glass. Its step scatters from glass to glass by 0.6 to 1.2 V, depending on the layer, so only the mean of many is a prediction. A state's shares are as the DFT code divides it among the atoms, and another division would give other shares.", "zero_of_the_shifts": "The blank only adds HfO₂ to HfO₂, which should shift nothing, yet its vacuum step lies 0.26 ± 0.05 V from that of the stack with no layer, for an unknown cause. So the zero of these shifts is unsure by about that much, and those from the blank were mostly more negative than the measured ones.", "threshold_shift_of_all_cells_V": {"mean": -0.289, "standard_error": 0.06, "cells": 124, "mean_from_the_stack_with_no_layer": -0.02}, "r2SCAN": {"vacuum_step_hafnia_less_silica_eV": -0.456, "slab_gap_eV": 1.312, "highest_filled_state_shares": {"Si": 0.0, "O": 0.96, "Hf": 0.04, "Zr": 0.0, "Ce": 0.0}, "lowest_empty_state_shares": {"Si": 0.0, "O": 0.04, "Hf": 0.0, "Zr": 0.0, "Ce": 0.95}, "threshold_shift_V": -1.377, "largest_force_left_eV_per_angstrom": 0.111, "dopants": {"Ce": {"effective_coordination_number": 5.44, "oxygen_bond_angstrom": 2.251, "share_of_its_oxygens_on_Si": 0.23, "share_of_its_oxygens_on_Hf": 0.69}, "Zr": {"effective_coordination_number": 4.96, "oxygen_bond_angstrom": 2.064, "share_of_its_oxygens_on_Si": 0.38, "share_of_its_oxygens_on_Hf": 0.5}}, "Si_O_Si_bridges": 39, "oxygens_on_one_Si": 18, "O_O_bonds": 0}, "structure_from_the_learned_potentials": {"cell_angstrom": [10.5, 10.5, 30.0], "elements": "Si O O O O Si O Si O O O O O O O O Si O O O O Si Si O Si Si Si Si O O O O O O O O O Si O O O Si Si O O O Si O Si Si Si Si O O Si O O O O O O O Si Si O O Si Si O Si O O Hf O O O Hf O O Hf O Hf Hf Hf O O O Hf Hf Hf O O O O O O O O O O O Hf O Hf Hf O O O Hf Hf O Hf O Hf O O O O O Hf Hf O O O O O Hf O O O O Hf Hf O Hf O O O O O O O Hf Hf Zr O Zr Zr O O O Zr O Zr O Ce O O O O Zr Ce O O O O O O", "tags": "111110011001101000000000011101110111111111001001100110110110101100000001212111111121211212121212122122221121111111212222212221112212211122221222111111111111111111111111", "positions_angstrom": [[7.718, 8.32, 15.234], [4.106, 5.579, 10.579], [2.461, 7.591, 13.322], [2.045, 10.261, 14.5], [0.122, 8.848, 12.995], [8.188, 0.898, 7.102], [1.486, 5.811, 5.453], [3.562, 1.642, 11.439], [0.709, 7.118, 15.005], [5.612, 6.841, 7.449], [10.018, 4.666, 8.712], [6.069, 4.499, 11.819], [10.366, 4.6, 14.157], [2.063, 1.444, 8.073], [8.954, 9.12, 10.465], [3.98, 1.221, 6.124], [5.26, 0.381, 6.695], [0.76, 6.857, 7.768], [5.217, 0.581, 8.295], [10.128, 4.132, 6.206], [8.543, 2.496, 7.428], [6.962, 6.324, 8.248], [1.515, 7.2, 6.362], [6.756, 0.891, 6.29], [4.861, 9.972, 9.404], [2.051, 1.311, 14.082], [9.675, 2.422, 11.028], [7.479, 3.8, 12.099], [9.312, 0.175, 6.128], [3.153, 2.997, 10.566], [5.934, 7.242, 11.64], [7.744, 10.28, 18.079], [3.102, 7.544, 6.576], [4.762, 1.962, 12.463], [4.018, 0.344, 10.521], [2.261, 1.323, 12.435], [6.269, 9.424, 10.0], [10.096, 4.906, 12.622], [1.408, 10.253, 10.261], [10.341, 1.655, 9.735], [6.537, 5.61, 9.61], [6.206, 8.441, 12.717], [1.259, 4.335, 6.166], [4.125, 8.691, 8.71], [1.661, 5.358, 10.037], [7.865, 5.227, 7.382], [2.407, 1.551, 6.442], [0.256, 6.367, 12.381], [10.219, 7.29, 16.304], [0.943, 5.465, 8.589], [9.067, 4.085, 7.461], [7.753, 9.155, 9.387], [0.651, 1.971, 14.556], [0.387, 9.993, 7.992], [0.846, 7.482, 13.414], [8.497, 5.022, 12.395], [1.448, 0.438, 5.747], [8.148, 2.949, 10.844], [2.553, 4.664, 12.49], [7.754, 7.709, 8.681], [0.046, 3.641, 11.645], [8.077, 10.421, 8.447], [5.651, 5.798, 10.943], [2.841, 4.596, 10.898], [0.643, 8.482, 5.809], [5.111, 9.277, 6.37], [0.287, 9.986, 6.369], [4.492, 8.036, 7.254], [2.027, 2.975, 5.709], [0.948, 0.635, 8.993], [1.867, 4.512, 7.669], [4.826, 9.105, 13.22], [8.608, 9.652, 23.009], [7.317, 2.251, 18.373], [4.728, 9.645, 24.495], [3.342, 7.481, 18.588], [4.923, 7.867, 17.169], [3.288, 2.055, 14.882], [3.322, 9.726, 20.838], [3.49, 8.969, 14.603], [3.803, 1.495, 18.399], [7.25, 7.717, 20.435], [0.774, 0.89, 24.106], [9.608, 9.471, 18.607], [7.493, 0.903, 22.726], [5.743, 0.08, 19.508], [5.308, 2.882, 16.524], [6.025, 0.898, 24.119], [9.795, 5.981, 19.32], [3.366, 6.136, 23.015], [6.086, 5.969, 20.774], [1.919, 9.638, 24.533], [5.566, 4.108, 19.071], [4.728, 6.14, 24.496], [8.536, 6.16, 20.945], [1.92, 6.135, 24.533], [4.976, 4.56, 14.377], [7.173, 6.152, 24.547], [1.923, 2.637, 24.532], [3.314, 6.066, 20.882], [4.778, 4.395, 22.531], [0.776, 7.888, 24.11], [4.774, 0.893, 22.534], [0.775, 4.388, 24.109], [4.225, 1.061, 20.356], [8.936, 3.411, 16.65], [4.731, 2.647, 24.488], [0.968, 2.574, 17.491], [1.961, 4.457, 20.488], [2.277, 8.034, 20.219], [4.254, 9.663, 16.42], [7.519, 0.938, 20.112], [5.976, 2.256, 20.787], [4.68, 5.926, 19.336], [10.021, 0.902, 22.522], [5.558, 5.854, 17.298], [10.025, 7.897, 22.526], [4.778, 7.888, 22.537], [9.978, 9.652, 24.48], [6.024, 4.398, 24.121], [8.611, 6.151, 23.014], [0.741, 9.002, 19.622], [7.496, 7.9, 22.729], [7.174, 2.649, 24.541], [7.17, 9.649, 24.538], [2.994, 4.484, 18.74], [6.904, 4.066, 20.616], [9.602, 0.94, 19.251], [2.247, 0.888, 22.718], [9.979, 6.146, 24.488], [8.48, 2.726, 20.806], [8.609, 2.652, 23.01], [3.364, 9.639, 23.016], [0.966, 6.36, 20.328], [0.242, 3.506, 15.723], [2.138, 4.315, 15.925], [10.022, 4.4, 22.525], [2.251, 7.887, 22.725], [7.496, 4.405, 22.73], [2.247, 4.388, 22.72], [3.032, 2.718, 20.889], [9.981, 2.648, 24.482], [6.027, 7.895, 24.124], [3.364, 2.64, 23.011], [2.972, 2.996, 17.373], [5.789, 7.762, 19.075], [9.494, 2.788, 18.592], [5.221, 2.595, 14.294], [6.367, 0.964, 14.952], [6.61, 8.608, 16.364], [8.662, 7.691, 18.952], [10.373, 9.958, 11.454], [9.501, 1.18, 12.157], [6.697, 4.106, 17.396], [0.2, 4.072, 19.599], [5.977, 0.554, 17.263], [7.304, 2.758, 13.346], [6.981, 7.7, 13.928], [8.71, 7.144, 15.716], [10.441, 6.086, 17.362], [7.834, 0.628, 13.638], [3.138, 5.472, 14.369], [10.377, 8.769, 16.932], [7.126, 9.787, 12.435], [3.834, 7.221, 15.577], [8.475, 9.722, 14.858], [8.164, 4.621, 18.898], [8.116, 9.583, 20.817]]}, "structure_after_r2SCAN": {"cell_angstrom": [10.5, 10.5, 30.0], "elements": "Si O O O O Si O Si O O O O O O O O Si O O O O Si Si O Si Si Si Si O O O O O O O O O Si O O O Si Si O O O Si O Si Si Si Si O O Si O O O O O O O Si Si O O Si Si O Si O O Hf O O O Hf O O Hf O Hf Hf Hf O O O Hf Hf Hf O O O O O O O O O O O Hf O Hf Hf O O O Hf Hf O Hf O Hf O O O O O Hf Hf O O O O O Hf O O O O Hf Hf O Hf O O O O O O O Hf Hf Zr O Zr Zr O O O Zr O Zr O Ce O O O O Zr Ce O O O O O O", "tags": "111110011001101000000000011101110111111111001001100110110110101100000001212111111121211212121212122122221121111111212222212221112212211122221222111111111111111111111111", "positions_angstrom": [[7.847, 7.808, 15.219], [4.194, 5.215, 10.543], [2.577, 7.215, 13.37], [2.108, 9.79, 14.624], [0.276, 8.549, 12.952], [8.188, 0.898, 7.102], [1.486, 5.811, 5.453], [3.464, 1.447, 11.521], [0.864, 6.777, 15.035], [5.612, 6.841, 7.449], [10.018, 4.666, 8.712], [6.254, 4.389, 11.894], [10.893, 4.233, 14.271], [2.063, 1.444, 8.073], [8.998, 9.095, 10.452], [3.98, 1.221, 6.124], [5.26, 0.381, 6.695], [0.76, 6.857, 7.768], [5.217, 0.581, 8.295], [10.128, 4.132, 6.206], [8.543, 2.496, 7.428], [6.962, 6.324, 8.248], [1.515, 7.2, 6.362], [6.756, 0.891, 6.29], [4.861, 9.972, 9.404], [2.074, 0.842, 14.214], [9.709, 2.216, 11.101], [7.542, 3.528, 12.293], [9.312, 0.175, 6.128], [2.98, 2.759, 10.625], [5.87, 7.053, 11.628], [7.982, 9.562, 18.149], [3.102, 7.544, 6.576], [4.657, 1.802, 12.53], [4.0, 0.232, 10.552], [2.235, 0.95, 12.554], [6.279, 9.426, 9.997], [10.278, 4.551, 12.827], [1.451, 10.227, 10.227], [10.331, 1.615, 9.714], [6.575, 5.547, 9.592], [6.241, 8.122, 12.8], [1.259, 4.335, 6.166], [4.125, 8.691, 8.71], [1.695, 5.279, 10.029], [7.865, 5.227, 7.382], [2.407, 1.551, 6.442], [0.255, 6.061, 12.49], [10.33, 6.702, 16.315], [0.943, 5.465, 8.589], [9.067, 4.085, 7.461], [7.767, 9.155, 9.399], [0.688, 1.534, 14.678], [0.387, 9.993, 7.992], [0.963, 7.177, 13.44], [8.655, 4.545, 12.885], [1.448, 0.438, 5.747], [8.201, 2.789, 10.967], [2.57, 4.493, 12.465], [7.754, 7.709, 8.681], [0.142, 3.38, 11.725], [8.077, 10.421, 8.447], [5.704, 5.582, 10.946], [2.822, 4.403, 10.883], [0.643, 8.482, 5.809], [5.111, 9.277, 6.37], [0.287, 9.986, 6.369], [4.492, 8.036, 7.254], [2.027, 2.975, 5.709], [0.948, 0.635, 8.993], [1.867, 4.512, 7.669], [4.906, 8.755, 13.442], [8.969, 8.905, 23.052], [7.549, 1.524, 18.394], [5.088, 8.898, 24.539], [3.585, 6.764, 18.659], [5.107, 7.161, 17.23], [3.338, 1.524, 15.032], [3.613, 8.979, 20.886], [3.56, 8.486, 14.783], [3.973, 0.804, 18.461], [7.508, 6.968, 20.496], [1.134, 0.144, 24.15], [9.822, 8.756, 18.798], [7.854, 0.156, 22.769], [5.971, -0.616, 19.511], [5.413, 2.299, 16.617], [6.385, 0.151, 24.163], [10.032, 5.245, 19.333], [3.726, 5.389, 23.058], [6.367, 5.25, 20.832], [2.279, 8.891, 24.577], [5.824, 3.41, 19.146], [5.088, 5.393, 24.54], [8.854, 5.439, 20.99], [2.28, 5.389, 24.577], [4.908, 4.059, 14.482], [7.533, 5.405, 24.591], [2.283, 1.89, 24.576], [3.582, 5.324, 20.941], [5.138, 3.649, 22.575], [1.136, 7.142, 24.154], [5.134, 0.146, 22.578], [1.135, 3.642, 24.153], [4.443, 0.332, 20.389], [9.054, 2.843, 16.704], [5.091, 1.901, 24.532], [1.121, 1.955, 17.51], [2.21, 3.724, 20.554], [2.532, 7.3, 20.306], [4.423, 9.035, 16.587], [7.749, 0.216, 20.153], [6.221, 1.523, 20.822], [4.94, 5.216, 19.4], [10.381, 0.156, 22.566], [5.797, 5.179, 17.34], [10.385, 7.15, 22.57], [5.138, 7.141, 22.58], [10.338, 8.905, 24.524], [6.385, 3.651, 24.165], [8.971, 5.405, 23.058], [1.007, 8.286, 19.717], [7.856, 7.153, 22.773], [7.534, 1.903, 24.585], [7.531, 8.903, 24.582], [3.236, 3.752, 18.818], [7.135, 3.33, 20.719], [9.835, 0.239, 19.324], [2.607, 0.142, 22.762], [10.34, 5.4, 24.531], [8.729, 1.999, 20.838], [8.969, 1.906, 23.054], [3.724, 8.892, 23.06], [1.231, 5.625, 20.299], [0.401, 3.083, 15.908], [2.332, 3.79, 16.116], [10.383, 3.653, 22.569], [2.612, 7.14, 22.768], [7.856, 3.658, 22.774], [2.608, 3.641, 22.763], [3.316, 1.995, 20.947], [10.342, 1.901, 24.526], [6.387, 7.149, 24.167], [3.724, 1.893, 23.055], [3.21, 2.313, 17.397], [6.039, 7.053, 19.137], [9.704, 2.076, 18.661], [5.25, 2.138, 14.395], [6.478, 0.492, 15.002], [6.754, 8.016, 16.384], [8.888, 6.934, 18.996], [10.511, 9.745, 11.464], [9.568, 0.924, 12.168], [6.928, 3.422, 17.464], [0.437, 3.348, 19.649], [6.22, -0.14, 17.302], [7.244, 2.358, 13.397], [7.079, 7.268, 13.89], [8.857, 6.619, 15.631], [10.549, 5.369, 17.239], [7.953, 0.229, 13.73], [3.046, 5.0, 14.475], [10.514, 8.1, 17.079], [7.157, 9.46, 12.505], [3.952, 6.666, 15.631], [8.571, 9.241, 14.884], [8.394, 3.898, 18.99], [8.423, 8.846, 20.817]]}, "run_times": ["melt and quench of 2 cells with the learned potential PET-MAD, 64 runs (168 atoms): 2,177 to 7,781 s each on 4 vCPUs (AMD EPYC, Intel Xeon).", "r²SCAN relaxation, 128 runs (168 atoms): 385 to 3,536 s each on 16 vCPUs (AMD EPYC, Intel Xeon).", "HSE06 single point, 4 runs (168 atoms): 550 to 2,776 s each on 16 vCPUs (AMD EPYC, Intel Xeon)."]}